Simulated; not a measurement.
{"formula": "SrAg3Rh4O12", "space_group": "Im-3", "property": "orbital make-up of the electronic states", "method": {"name": "r²SCAN, with Löwdin's projections of the states", "program": "our DFT code", "known_error": "In our tests on 61 crystals, our DFT code and VASP agreed within 0.05 eV on a centre and 1 point on a share nine times in ten, but another choice of orbitals often changes a share by 10 to 60% of itself, and typically moves a centre by 0.1 eV, or by 0.3 for an early metal's d and 0.7 for a metal's p."}, "notes": ["Our DFT code projects the states on free atoms' orbitals, made orthogonal by Löwdin's method, and our own script averages over energy, so counts and shares are approximate.", "A shell's centre is the mean energy of the middle 80% of its filled states, over all its element's atoms, and its marks are the means around their 10% and 90% points. Its count includes its share of the bonds, so a formally empty shell has one too.", "What a shell has below the lowest energy that is counted, as in the 2s bands of N, O and F, is left out, so its count can be short.", "Energies are from the Fermi level, and states are counted down to −12 eV. A shell may have gaps between its marks, so its centre is a mean and needn't be a level. Weight in a distant band can pull a mark far out, and the centre too.", "Densities of states are of both spins, and are converged to about 5%, except beside narrow peaks and in dips. Those at the Fermi level are averaged over about 0.1 eV, so beside a steep edge they take in its tail.", "The rest of the states lies in shells that aren't named, such as most elements' outer s, or in no orbital, as between the atoms. Most metals' empty p shells aren't projected on, so their neighbours' counts and shares take in part of that weight.", "The empty d shell of Sr is projected on for the shares, and not for the counts.", "The d shell of Sr is wide enough to take in part of the neighbours' states, so its weight at the Fermi level can be too high.", "The remaining notes are on the crystal's structure and ground state.", "Without a U, r²SCAN can turn an insulating oxide or halide with moments into a metal.", "r²SCAN can give a metal moments that are too large, or that the real one lacks, and can choose the wrong order."], "caution": "The crystal's structure or ground state is in some doubt; see the notes after the results.", "structure": {"cell": {"a": 7.604}, "sites": [["Ag", "6b", 0, 0.5, 0.5], ["Sr", "2a", 0, 0, 0], ["Rh", "8c", 0.25, 0.25, 0.25], ["O", "24g", 0, 0.1779, 0.3001]], "relaxed_in": "r²SCAN", "starting_structure": "a calculated one from the Open Quantum Materials Database"}, "values": {"filled_shells": {"Ag 4d": {"electrons_per_atom": 9.2, "centre_eV": -4.63, "lower_mark_eV": -7.0, "upper_mark_eV": -2.4}, "Rh 4d": {"electrons_per_atom": 7.1, "centre_eV": -3.21, "lower_mark_eV": -7.0, "upper_mark_eV": -0.5}, "O 2p": {"electrons_per_atom": 4.9, "centre_eV": -4.26, "lower_mark_eV": -7.0, "upper_mark_eV": -1.2}}, "states_at_the_fermi_level_per_eV_per_atom": 0.34, "mean_states_per_eV_per_atom_in_ranges_from_the_fermi_level": {"−1.5 to 0 eV": 0.6, "−0.3 to 0 eV": 0.58, "0 to 0.3 eV": 0.16, "0 to 1.5 eV": 0.3}, "shares_at_the_fermi_level_percent": {"Rh 4d": 51, "O 2p": 41, "Ag 4d": 4, "the rest": 4}, "states_at_the_fermi_level_per_eV_per_atom_of_its_element": {"Ag 4d": 0.098, "Sr 4d": 0.003, "Rh 4d": 0.85, "O 2p": 0.23}}, "ground_state": {"method": "r²SCAN", "program": "our DFT code", "energy_above_hull_meV_per_atom": 19, "magnetic_order": "ferromagnetic", "kind_of_order_is_decided_in_this_method": false}, "notes_on_the_results": {"notes": ["Within 1.5 eV of the Fermi level the density of states, per eV and atom and averaged over about 0.1 eV, is highest (0.81) at −0.55 eV. It stays above half of that from −2.23 to −0.03 eV, which reaches beyond those 1.5 eV. Within 1.5 eV of the Fermi level it is lowest (0.037) at +0.95 eV.", "The remaining notes are on the crystal's structure and ground state.", "The magnetic order is undecided, since the lowest states are too close to rank with confidence."]}, "run_times": {"this_property": ["Our DFT code, r²SCAN single point with density of states, 2 runs (20 atoms, 7×7×7 k-mesh, 12×12×12 k-mesh for the density of states, spin-polarised): 67 to 73 s each on 16 vCPUs (Intel Xeon).", "Of these, the runs added for the analysis of the shells (methods run: r²SCAN) used 18 vCPU-minutes.", "Of these, the runs added for the analysis of the Fermi level (methods run: r²SCAN) used 19 vCPU-minutes.", "A calculation may also rest on runs that weren't added for it."]}}